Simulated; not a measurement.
{"formula": "OsSbAs", "space_group": "Pmn2_1", "property": "spin–orbit splittings at the band edges", "method": {"name": "r²SCAN with spin–orbit coupling", "program": "dft", "known_error": "In our tests on 11 semiconductors with no atom heavier than tellurium, r²SCAN's split-off energies were typically 5% under the measured ones (in Carrier and Wei, arXiv:cond-mat/0403409), while its gaps are usually too narrow, and its spin splittings have had only one test against measurement (Sakano et al., arXiv:1205.3005)."}, "notes": ["The bands, and so the gap, were made self-consistent with spin–orbit coupling, with no atom moved.", "Coordinates of k are in the reciprocal axes of the conventional cell.", "The remaining notes are on the crystal's structure and ground state.", "With spin–orbit coupling a gap in r²SCAN is usually too narrow, so it needn't be nearer the real one than the gap without."], "caution": "The crystal's structure or ground state is in some doubt; see the notes after the results.", "values": {"r²SCAN_gap_without_the_coupling_eV": 0.71, "r²SCAN_gap_with_the_coupling_eV": 0.6, "valence_top_at": "near k = (0.17, 0, 0.5)", "conduction_bottom_at": "near k = (0.24, 0, 0)", "valence_spin_splitting_meV": 0, "conduction_spin_splitting_meV": 61}, "structure": {"cell": {"a": 3.147, "b": 5.694, "c": 6.468}, "sites": [["Os", "2a", 0, 0.2289, 0], ["Sb", "2a", 0, 0.4205, 0.369], ["As", "2a", 0, 0.0664, 0.6434]], "relaxed_in": "r²SCAN", "starting_structure": "a calculated one from the Alexandria database"}, "ground_state": {"method": "r²SCAN", "program": "dft", "energy_above_hull_meV_per_atom": 22, "magnetic_order": "none"}, "notes_on_the_results": {"notes": ["Without the coupling, neither edge is a threefold level that lies clear of the other bands, so no split-off energy is given.", "Spins at the valence edge: the band's two branches lie within 1 meV of each other. The edge is a valley away from the k-points at which time reversal makes them meet, so it has no linear coefficient. Of such points the band comes nearest to the edge at Γ, 128 meV lower, near which its branches part by 2αk, with α of 0.28 eV Å along [1 0 0], 0.08 along [0 1 0], and next to nothing at right angles to both.", "Spins at the conduction edge: the band's two branches lie 61 meV apart, with their spins along [0 1 0]. The edge is a valley away from the k-points at which time reversal makes them meet, so it has no linear coefficient.", "The remaining notes are on the crystal's structure and ground state.", "Without spin–orbit coupling, a narrow gap in r²SCAN of a compound of Sb, Te, Hg or Tl can be too wide as well as too narrow."]}, "run_times": {"this_property": ["r²SCAN+SOC single point with band energies (6 atoms, 144 k-points, with a search for the band edges over many further k-points): 33 s on 16 vCPUs (Intel Xeon)."]}}